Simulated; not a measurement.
{"formula": "MgTiRuRh", "space_group": "F-43m", "property": "Mössbauer parameters", "of": {"nucleus": "99Ru"}, "method": {"name": "r²SCAN", "program": "dft", "known_error": "In our tests its isomer shifts missed 11 measured ones by 0.06 mm/s on average, of a range of 1.9."}, "notes": ["The parameters are for atoms at rest. Velocities are for the γ ray of 89.4 keV.", "The isomer shift is against Ru metal, from the density at the nucleus by a straight line that is fitted to the measured shifts of 11 sites. Four of those are complex ions, which we calculated in salts of our own choice."], "structure": {"cell": {"a": 6.141}, "sites": [["Mg", "4a", 0, 0, 0], ["Ti", "4b", 0.5, 0.5, 0.5], ["Ru", "4c", 0.25, 0.25, 0.25], ["Rh", "4d", 0.75, 0.75, 0.75]], "relaxed_in": "r²SCAN", "starting_structure": "a calculated one from the Alexandria database"}, "values": {"sites": {"Ru": {"isomer_shift_mm_per_s": -0.22, "quadrupole_coupling_mm_per_s": 0}}}, "ground_state": {"method": "r²SCAN", "program": "dft", "energy_above_hull_meV_per_atom": 85, "magnetic_order": "none"}, "notes_on_the_results": {"notes": ["By Löwdin's projections, Ru's d orbitals hold 7.75 electrons. These counts move charge from anions to cations, so they compare only between sites with like neighbours, and to about 0.03 electron."]}, "run_times": {"this_property": ["r²SCAN single point with electric field gradients, 2 runs (4 atoms): 17 s (19×19×19 k-mesh) and 36 s (26×26×26 k-mesh) on 4 vCPUs (AMD EPYC).", "r²SCAN single point (4 atoms, 15×15×15 k-mesh): 7 s on 4 vCPUs (AMD EPYC).", "Together these used 4.0 vCPU-minutes."]}}